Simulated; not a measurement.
{"formula": "TiFeSn", "space_group": "Pnma", "property": "Bader charges", "method": {"name": "r²SCAN, with Bader's analysis of the density", "program": "our DFT code", "known_error": "In our tests on over 100 crystals, our DFT code's and VASP's mean charges of an element differed by 0.01 e in the median, and by about 0.3 e at most, in perchlorates, where our DFT code's match a calculation with all the electrons."}, "notes": ["A Bader charge is not an oxidation state: in a salt it's usually smaller, and in an alloy it also counts how the atoms share the space.", "Our own script averages the atoms' charges, and gives any maximum of the density on a bond between two like atoms of a non-metal or metalloid to those atoms.", "Electrons between the atoms, as in an electride, count as an atom's unless the density has a maximum there.", "The values leave out spin–orbit coupling.", "The remaining notes are on the crystal's structure and ground state.", "r²SCAN puts the magnetic metals Cr, Fe and Co too low in energy beside many of their compounds, so one that has been made can seem unstable, most of all where that element is among its competing phases.", "r²SCAN can give a metal moments that are too large, or that the real one lacks, and can choose the wrong order."], "caution": "The crystal's structure or ground state is in some doubt; see the notes after the results.", "structure": {"cell": {"a": 5.892, "b": 4.427, "c": 7.706}, "sites": [["Ti", "4c", 0.0018, 0.25, 0.2666], ["Fe", "4c", 0.1778, 0.25, 0.5772], ["Sn", "4c", 0.2149, 0.25, 0.9162]], "relaxed_in": "r²SCAN", "starting_structure": "a guess, made by putting other elements into a known structure and scaling its cell"}, "values": {"mean_charges_e": {"Ti": 1.11, "Fe": -0.35, "Sn": -0.76}, "mean_basin_volumes_Å3": {"Ti": 11.8, "Fe": 15.2, "Sn": 23.2}}, "ground_state": {"method": "r²SCAN", "program": "our DFT code", "energy_above_hull_meV_per_atom": 66, "magnetic_order": "antiferromagnetic"}, "notes_on_the_results": {"notes": ["The remaining notes are on the crystal's structure and ground state.", "The crystal's relaxation moved far from the starting structure."]}, "run_times": {"this_property": ["Our DFT code, r²SCAN single point with Bader charges (12 atoms, 450 k-points, spin-polarised): 72 s on 16 vCPUs (AMD EPYC)."]}}